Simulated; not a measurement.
{"formula": "C18H22N4O6", "space_group": "P-1", "property": "relaxed structure and formation energy", "method": {"name": "r²SCAN+rVV10", "program": "dft", "known_error": "On molecular and organic crystals with hydrogen in our tests, none with a Hubbard U, it put 14 formation energies 0.1 eV per atom below their measured enthalpies, and made volumes 5% too small, on average. Its competing phases and elements may have used any of our builds. Put on one zero, their energies agreed within 0.13 meV per atom in nine of ten, but about one magnetic run in fifty ended in another state."}, "notes": ["The hull is built from a list of measured and predicted phases of these elements, in the same method. Most of those were relaxed by a learned potential and then loosely by DFT, which in a few left the potential's cell as it was.", "The formation energy leaves out zero-point energy, which matters with so much hydrogen, and in our tests those of compounds rich in N–H bonds lay 0.06 to 0.19 eV per atom below their measured enthalpies.", "The cohesive energy is relative to free atoms, and not to free molecules.", "An organic compound can lie far above the hull and still keep, since its bonds change only over high barriers.", "The groups are judged by their atoms' distances, and leave out bonds to metals.", "A label such as C1 counts that element's sites, in the structure's order.", "The formation energy is relative to graphite, H₂ molecules, O₂ molecules and N₂ molecules.", "Our list of phases has no other structure of this formula, so none was compared.", "In a crystal of molecules, the gap in r²SCAN+rVV10 was typically 35 to 45% narrower than by G₀W₀ in our tests."], "values": {"formation_energy_eV_per_atom": -0.343, "energy_above_hull_meV_per_atom": 150, "cohesive_energy_eV_per_atom": 4.87, "band_gap_eV": 3.21, "gap_is_direct": false, "least_direct_gap_eV": 3.27, "density_g_per_cm3": 1.51, "volume_Å3_per_atom": 8.58, "magnetic_order": "none", "covalent_groups_of_non_metals_per_formula_unit": {"C6H6N2O": 2, "C6H10O4": 1}, "dimensions_of_bonding": 0, "is_polar": false, "nearest_neighbours_Å": {"H–N": 1.02, "H–O": 1.03, "C–H": 1.08, "C–O": 1.22, "C–N": 1.33, "C–C": 1.39}, "neighbours": {"C1": "1 O at 1.25 Å, 1 N at 1.34 Å and 1 C at 1.48 Å", "C2": "3 C (1 at 1.39, 1 at 1.40 and 1 at 1.48 Å)", "C3 and C6": "2 H at 1.09 to 1.10 Å (104 to 106° apart) and 2 C at 1.50 to 1.53 Å (C–C–C 111 to 116°)", "C4 and C5": "1 H at 1.08 to 1.09 Å, 1 N at 1.33 to 1.34 Å and 1 C at 1.39 Å (N–C–C 122 to 123°)", "C7 and C8": "1 H at 1.08 Å and 2 C at 1.39 to 1.40 Å (C–C–C 119°)", "C9": "2 O at 1.22 and 1.33 Å (123° apart) and 1 C at 1.50 Å", "H1, H2, H3, H4, H6, H8, H10 and H11": "1 C at 1.08 to 1.10 Å", "H5 and H9": "1 N at 1.02 to 1.03 Å, facing 1 O at 1.86 to 1.91 Å (N–H···O 154 to 175°)", "H7": "1 O at 1.03 Å, facing 1 N at 1.62 Å (O–H···N 176°)", "O1 and O3": "1 C at 1.22 to 1.25 Å", "O2": "1 H at 1.03 Å and 1 C at 1.33 Å", "N1": "2 C at 1.33 and 1.34 Å (119° apart)", "N2": "2 H at 1.02 and 1.03 Å (118° apart) and 1 C at 1.34 Å"}, "lowest_mixture_of_other_formulas": [{"formula": "NH3·H2O", "space_group": "Pbca", "share_of_atoms": 0.42, "formation_energy_eV_per_atom": -0.675}, {"formula": "C", "share_of_atoms": 0.35}, {"formula": "(NH4)2CO3·H2O", "space_group": "Pnma", "share_of_atoms": 0.17, "formation_energy_eV_per_atom": -0.855, "structure_is_from": "OQMD"}, {"formula": "H2O", "space_group": "R-3", "share_of_atoms": 0.06, "formation_energy_eV_per_atom": -1.067, "structure_is_from": "the Materials Project"}], "energy_above_that_mixture_meV_per_atom": 150}, "structure": {"cell": {"a": 4.988, "b": 5.277, "c": 16.575, "alpha": 100.09, "beta": 92.16, "gamma": 92.05}, "sites": [["C", "2i", 0.0336, 0.2426, 0.0797], ["C", "2i", 0.0769, 0.0766, 0.1423], ["C", "2i", 0.0791, 0.4853, 0.4611], ["C", "2i", 0.0949, 0.905, 0.7929], ["C", "2i", 0.117, 0.7773, 0.2606], ["C", "2i", 0.2446, 0.2476, 0.4523], ["C", "2i", 0.2804, 0.9009, 0.1391], ["C", "2i", 0.3002, 0.7489, 0.1991], ["C", "2i", 0.4343, 0.2166, 0.3833], ["H", "2i", 0.06, 0.5259, 0.5924], ["H", "2i", 0.1125, 0.0732, 0.4426], ["H", "2i", 0.1288, 0.6606, 0.3082], ["H", "2i", 0.2104, 0.6569, 0.4624], ["H", "2i", 0.2178, 0.4145, -0.0047], ["H", "2i", 0.2525, 0.7673, 0.7861], ["H", "2i", 0.2835, 0.0024, 0.6624], ["H", "2i", 0.3604, 0.2395, 0.5091], ["H", "2i", 0.432, 0.2545, 0.0532], ["H", "2i", 0.4189, 0.8801, 0.0897], ["H", "2i", 0.4545, 0.6098, 0.1991], ["O", "2i", 0.1904, 0.6667, 0.9302], ["O", "2i", 0.4073, 0.9782, 0.6139], ["O", "2i", 0.4426, 0.3508, 0.3303], ["N", "2i", 0.0752, 0.051, 0.7353], ["N", "2i", 0.2414, 0.2873, 0.0349]], "relaxed_in": "r²SCAN+rVV10", "before_relaxation": {"source": "a measured one from the Crystallography Open Database", "space_group": "P-1", "cell": {"a": 5.03, "b": 5.46, "c": 16.99, "alpha": 97.62, "beta": 90.61, "gamma": 90.01}, "sites": [["C", "2i", 0.0328, 0.241, 0.0794], ["C", "2i", 0.0734, 0.0723, 0.1408], ["C", "2i", 0.0791, 0.4842, 0.4616], ["C", "2i", 0.0994, 0.9099, 0.7953], ["C", "2i", 0.1093, 0.776, 0.2575], ["C", "2i", 0.2361, 0.2458, 0.4514], ["C", "2i", 0.2747, 0.8985, 0.1377], ["C", "2i", 0.293, 0.7464, 0.1967], ["C", "2i", 0.4214, 0.2127, 0.3821], ["H", "2i", 0.0446, 0.5148, 0.5841], ["H", "2i", 0.1092, 0.1058, 0.4456], ["H", "2i", 0.1209, 0.671, 0.2977], ["H", "2i", 0.2027, 0.6254, 0.4618], ["H", "2i", 0.226, 0.3871, 0.0002], ["H", "2i", 0.2358, 0.7887, 0.7923], ["H", "2i", 0.303, 0.001, 0.6612], ["H", "2i", 0.3413, 0.2372, 0.5006], ["H", "2i", 0.3986, 0.2267, 0.0469], ["H", "2i", 0.3989, 0.8836, 0.0956], ["H", "2i", 0.4283, 0.6247, 0.1955], ["O", "2i", 0.1913, 0.6729, 0.9319], ["O", "2i", 0.4227, 0.9819, 0.616], ["O", "2i", 0.4281, 0.342, 0.3298], ["N", "2i", 0.0828, 0.0549, 0.738], ["N", "2i", 0.2428, 0.2905, 0.0374]]}}, "measured": ["Measured at 180 K: a = 5.030 Å, b = 5.460 Å, c = 16.990 Å, α = 97.62°, β = 90.61° and γ = 90.01° (Karki et al., CrystEngComm, 2009; COD 7200291). The relaxed volume is 7.3% smaller. In the measured cell, the relaxed fractional coordinates put every atom but H within 0.09 Å of its measured place, and every H within 0.25 Å. A measured place of H is often rough, above all where it was found with X-rays, which hardly see H and put it too near the atom that it is bonded to."], "notes_on_the_results": {"notes": ["DFT reaches this structure both by itself and after a learned potential has taken the relaxation's first steps. No distortion of lower symmetry was looked for, except any that an order of spins or orbitals brings, so the crystal may be unstable against one.", "Its volume ends 7% smaller than in the measured structure from which it began. The calculation leaves out thermal and zero-point expansion.", "The strongest bonds, judged by their lengths, form separate C₆H₁₀O₄ and C₆H₆ON₂ groups, and the shortest contact between those is H–N at 1.62 Å. Between atoms other than H it is O–N at 2.64 Å.", "No moments survive from a start with parallel spins.", "The band gap is indirect, from the zone-boundary point k = (0, 0, 0.5) to the zone-boundary point k = (0, 0.5, 0). The least direct gap lies at the zone-boundary point k = (0, 0.5, 0). Here k is in the reciprocal axes of the conventional cell."]}, "run_times": {"relaxation_and_ground_state": ["The learned potential PET-MAD, first guess at the structure, which DFT may not use (50 atoms): 37 s on 4 vCPUs (AMD EPYC).", "r²SCAN+rVV10 single point, 2 runs (50 atoms, spin-polarised): 9 s (18 k-points) and 16 s (24 k-points) on 16 vCPUs.", "r²SCAN+rVV10 relaxation, 5 runs (50 atoms): from 13 s (30 k-points, 2 steps) to 38 s (18 k-points, 15 steps) on 16 vCPUs, summing to 1.8 min.", "r²SCAN+rVV10 single point with band energies, 3 runs (50 atoms, 30 k-points): from 16 s (bands at 45 k-points) to 27 s (bands at 96 k-points) on 16 vCPUs (Intel Xeon), summing to 59 s.", "Together these used 54 vCPU-minutes."]}}